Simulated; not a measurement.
{"formula": "BaCa3", "space_group": "Fm-3m", "property": "Bader charges", "method": {"name": "r²SCAN, with Bader's analysis of the density", "program": "our DFT code", "known_error": "In our tests on over 100 crystals, our DFT code's and VASP's mean charges of an element differed by 0.01 e in the median, and by about 0.3 e at most, in perchlorates, where our DFT code's match a calculation with all the electrons."}, "notes": ["Sites are numbered by element in the order of the structure's list, and are given only where an element's atoms differ by 0.05 e or more.", "A Bader charge is not an oxidation state: in a salt it's usually smaller, and in an alloy it also counts how the atoms share the space.", "Our own script averages the atoms' charges, and gives any maximum of the density on a bond between two like atoms of a non-metal or metalloid to those atoms.", "Electrons between the atoms, as in an electride, count as an atom's unless the density has a maximum there."], "values": {"mean_charges_e": {"Ba": 0.57, "Ca": -0.19}, "charges_of_unlike_sites_e": {"Ca1": 0.77, "Ca2": -0.67}, "mean_basin_volumes_Å3": {"Ba": 43.4, "Ca": 48.8}}, "structure": {"cell": {"a": 9.122}, "sites": [["Ba", "4a", 0, 0, 0], ["Ca", "4b", 0.5, 0.5, 0.5], ["Ca", "8c", 0.25, 0.25, 0.25]], "relaxed_in": "r²SCAN", "starting_structure": "a calculated one from the Alexandria database"}, "ground_state": {"method": "r²SCAN", "program": "our DFT code", "energy_above_hull_meV_per_atom": 22, "magnetic_order": "none"}, "run_times": {"this_property": ["Our DFT code, r²SCAN single point with Bader charges (4 atoms, 11×11×11 k-mesh): 17 s on 4 vCPUs (Intel Xeon)."]}}